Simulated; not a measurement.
{"material": "amorphous H₅₀Si₅₀ at 1.932 g/cm³", "family": "covalent amorphous films", "design": {"base": "Si", "second": "H", "second_percent": 50, "third": null, "third_percent": 0, "fourth": null, "fourth_percent": 0, "packing": 96}, "nominal_atomic_percent": {"H": 50.0, "Si": 50.0}, "method": "One cell of this glass, which learned potentials quenched from the melt and DFT then relaxed. One cell's values scatter about the glass's. Springs hindered gas molecules from forming while it was hot, and where there is Si they also hinder any O from bonding to C or H. The density is an input. So fast a quench leaves far more dangling bonds than a real film has, and the composition may really crystallise or unmix. VASP then calculated the cells in r²SCAN+rVV10 at one k-point, without spin. A cell counts as relaxed if no force is over 0.15 eV/Å. A learned potential proposes how the ions follow a strain or a field, and directions in which it slides are pinned. That can leave one cell's modulus a fifth too high. The moduli are Voigt's averages, an upper bound. Neighbours are counted within 0.4 Å of the sum of their covalent radii but not across four-membered rings, and their means are over the atoms other than hydrogen. The mean bond length averages each kind of bond's median, and leaves out bonds to hydrogen. The formation energy is from the elements' crystals and molecules, whose runs had their own cutoff and k-meshes, with no correction. The electrons' responses are plain r²SCAN's. The spectrum is of independent electrons on a finer mesh, with the empty bands raised by HSE06's shift. The index is at 633 nm, from ε∞ in a finite field, with that spectrum's dispersion. A defect's absorption can pull a cell's index below √ε∞.", "check_against_measurements": {"summary": "Against measurements on deposited films, at their measured densities, this method's mean error, and its root-mean-square error in a change, were: Young's modulus 15% high and 31% (9 cases, and 4 with no value); index 31% high and 76% (10 cases, and 7 with no value); dielectric constant κ 4% low and 23% (13 cases, and 1 with no value). Over amorphous materials of all sorts, they were 1% high and 2% for 50 bond lengths, and 1% high and 13% for 53 coordination numbers. The index did no better than predicting no change. No formation energy or thermal conductivity was compared.", "properties": {"Young's modulus": {"bar": "missed, with an error in a change of 31%, against a bar of 22% and 143% for predicting no change", "least_change_taken_as_resolved": "37%"}, "dielectric constant κ": {"bar": "missed, with an error in a change of 23%, against a bar of 15% and 40% for predicting no change", "least_change_taken_as_resolved": "27%"}, "mean bond length": {"bar": "missed, with an error in a change of 2.7% among films, against a bar of 2% and 22% for predicting no change", "least_change_taken_as_resolved": "4%"}, "mean coordination number": {"bar": "missed, with an error in a change of 13% (15% among films), against a bar of 10% and 69% for predicting no change", "least_change_taken_as_resolved": "17%"}}, "failed": {"refractive index": "an error in a change of 76%, against a bar of 3.5% and 18% for predicting no change"}}, "atoms_in_the_cell": {"H": 76, "Si": 76}, "density_g_per_cm3": 1.932, "youngs_modulus_gpa": 56.82, "mean_coordination": 4.013, "mean_bond_length_angstrom": 2.315, "formation_energy_ev_per_atom": 0.188, "pressure_gpa": 5.216, "bulk_modulus_gpa": 46.36, "shear_modulus_gpa": 21.926, "failures": [], "structure_from_the_learned_potential": {"cubic_cell_side_angstrom": 12.386, "positions_angstrom": {"H": [[9.616, 5.189, 11.678], [2.202, 9.789, 1.926], [11.39, 0.102, 0.18], [11.713, 2.59, 7.893], [11.914, 5.292, 11.233], [9.455, 2.944, 7.85], [8.285, 9.178, 4.281], [10.064, 9.747, 11.249], [3.958, 6.091, 6.998], [2.578, 0.477, 2.164], [12.09, 9.499, 0.06], [8.354, 0.377, 8.901], [2.293, 4.896, 5.343], [7.843, 5.091, 3.28], [9.054, 8.43, 9.527], [1.975, 7.025, 8.983], [1.355, 6.266, 10.92], [1.573, 11.611, 3.327], [3.453, 3.976, 6.851], [9.739, 4.325, 3.123], [8.942, 0.67, 6.68], [2.992, 11.09, 7.696], [3.311, 2.585, 2.934], [7.501, 8.553, 6.774], [7.126, 1.728, 5.971], [11.334, 11.527, 1.707], [6.136, 4.632, 0.494], [5.04, 5.303, 4.648], [9.859, 5.995, 1.586], [9.143, 3.174, 10.665], [11.217, 4.701, 8.691], [5.274, 2.911, 11.32], [8.326, 6.563, 10.283], [11.905, 4.038, 6.793], [7.302, 3.117, 2.196], [6.112, 1.122, 8.317], [8.707, 4.69, 9.235], [5.462, 1.752, 2.237], [3.786, 2.521, 0.503], [6.334, 6.328, 2.183], [7.027, 8.02, 10.636], [2.688, 4.637, 10.751], [3.334, 11.539, 0.723], [2.095, 2.127, 4.65], [1.046, 11.726, 0.666], [9.244, 2.083, 5.936], [11.947, 8.604, 10.239], [0.614, 7.902, 2.317], [7.251, 1.695, 10.09], [8.456, 10.272, 6.226], [2.954, 4.633, 1.314], [6.055, 11.761, 2.094], [6.321, 9.844, 3.273], [7.798, 7.07, 3.386], [11.814, 6.531, 0.822], [3.45, 2.288, 8.61], [4.367, 6.011, 2.752], [5.95, 5.07, 7.876], [1.456, 2.973, 7.468], [4.874, 9.346, 1.439], [10.237, 11.929, 10.616], [2.956, 7.799, 2.16], [2.403, 0.715, 6.536], [10.643, 7.795, 0.997], [2.511, 10.894, 5.578], [4.08, 0.329, 3.339], [10.252, 6.7, 7.898], [1.119, 5.921, 7.088], [10.983, 0.96, 6.336], [8.997, 3.707, 0.628], [7.308, 4.113, 10.968], [3.748, 5.672, 9.152], [7.12, 6.66, 12.363], [4.789, 3.973, 1.706], [10.027, 7.533, 11.665], [7.063, 8.453, 1.871]], "Si": [[9.437, 9.816, 9.912], [12.04, 0.17, 5.651], [11.121, 6.158, 8.97], [5.994, 10.595, 8.203], [11.866, 5.921, 4.353], [4.836, 12.293, 4.542], [12.148, 3.87, 11.576], [8.759, 12.17, 3.77], [4.732, 7.341, 6.817], [12.212, 1.675, 2.402], [6.189, 3.602, 8.128], [10.623, 10.995, 4.639], [7.079, 10.818, 6.205], [0.792, 9.018, 6.936], [5.952, 3.871, 10.434], [4.168, 8.436, 4.924], [7.81, 4.377, 4.569], [8.134, 0.631, 0.372], [4.574, 3.043, 6.551], [5.63, 10.121, 4.548], [10.027, 8.756, 1.901], [10.507, 10.608, 8.064], [1.973, 2.344, 8.702], [10.469, 2.536, 10.784], [11.196, 1.597, 8.859], [9.698, 6.384, 10.817], [8.472, 2.596, 1.461], [0.621, 2.012, 4.553], [11.465, 10.37, 2.615], [10.735, 5.175, 2.442], [0.809, 0.407, 9.249], [4.765, 9.168, 12.346], [4.464, 0.467, 10.718], [2.158, 9.513, 5.138], [11.72, 3.821, 5.342], [2.899, 1.81, 11.937], [4.924, 0.209, 8.414], [1.857, 7.327, 11.811], [3.878, 0.829, 6.447], [10.209, 0.482, 11.772], [3.571, 11.015, 11.737], [1.325, 10.173, 3.059], [5.554, 3.902, 4.671], [0.785, 6.951, 8.112], [4.14, 6.991, 12.038], [8.924, 7.949, 3.751], [7.504, 11.472, 1.924], [4.736, 2.934, 2.736], [7.407, 10.942, 9.994], [8.552, 5.693, 6.311], [1.705, 4.829, 2.085], [9.507, 0.28, 7.976], [9.933, 1.599, 2.953], [1.794, 5.713, 4.204], [4.55, 8.839, 8.601], [2.466, 9.955, 8.503], [6.771, 0.585, 10.958], [3.474, 7.028, 3.313], [4.817, 5.844, 10.163], [10.209, 7.137, 5.469], [6.22, 7.427, 9.333], [0.505, 9.164, 11.245], [0.254, 11.34, 7.561], [6.007, 6.07, 0.774], [1.832, 3.429, 10.702], [7.958, 9.367, 1.116], [6.863, 9.372, 11.514], [7.016, 0.502, 5.138], [1.66, 10.949, 10.447], [10.863, 9.249, 6.231], [8.474, 4.044, 7.924], [9.634, 2.941, 4.808], [0.791, 6.802, 1.337], [1.539, 0.652, 1.132], [7.032, 7.198, 7.163], [12.213, 3.733, 1.461]]}}, "structure_relaxed_by_dft": {"cubic_cell_side_angstrom": 12.386, "positions_angstrom": {"H": [[9.68, 5.154, 11.72], [2.262, 9.905, 2.025], [11.349, 0.026, 0.179], [11.704, 2.551, 7.9], [11.963, 5.314, 11.164], [9.366, 2.889, 7.878], [8.092, 8.986, 4.23], [10.176, 9.813, 11.245], [4.048, 6.108, 7.04], [2.56, 0.441, 2.125], [12.208, 9.504, 0.209], [8.328, 0.293, 8.84], [2.284, 4.806, 5.341], [7.772, 5.08, 3.22], [9.152, 8.44, 9.576], [1.863, 6.825, 8.906], [1.449, 6.307, 10.901], [1.549, 11.685, 3.457], [3.446, 4.0, 6.846], [9.702, 4.367, 3.097], [8.915, 0.669, 6.629], [3.036, 11.027, 7.812], [3.29, 2.521, 2.921], [7.664, 8.573, 6.845], [7.073, 1.754, 5.885], [11.468, 11.595, 1.731], [6.192, 4.681, 0.714], [5.008, 5.301, 4.606], [9.898, 6.08, 1.584], [9.149, 3.206, 10.693], [11.051, 4.71, 8.677], [5.187, 2.898, 11.26], [8.325, 6.527, 10.376], [11.846, 3.988, 6.796], [7.295, 3.134, 2.197], [6.138, 1.116, 8.277], [8.62, 4.724, 9.224], [5.476, 1.71, 2.223], [3.803, 2.499, 0.501], [6.255, 6.497, 2.331], [7.105, 7.993, 10.743], [2.723, 4.659, 10.798], [3.328, 11.562, 0.692], [2.054, 2.116, 4.645], [1.004, 11.732, 0.58], [9.211, 2.087, 5.916], [11.981, 8.488, 10.417], [0.586, 7.89, 2.32], [7.284, 1.688, 10.032], [8.436, 10.281, 6.129], [2.911, 4.584, 1.303], [5.988, 11.722, 1.973], [6.295, 9.899, 3.227], [8.059, 6.902, 3.103], [11.819, 6.489, 0.762], [3.439, 2.234, 8.599], [4.287, 5.968, 2.714], [5.914, 5.111, 7.871], [1.429, 2.97, 7.465], [4.888, 9.422, 1.453], [10.164, 11.991, 10.578], [2.924, 7.836, 2.225], [2.382, 0.739, 6.567], [10.717, 7.864, 0.993], [2.701, 10.841, 5.674], [3.983, 0.341, 3.335], [10.062, 6.773, 7.997], [0.88, 5.824, 7.001], [10.97, 1.023, 6.368], [9.0, 3.736, 0.6], [7.29, 4.032, 11.044], [3.833, 5.778, 9.214], [7.14, 6.721, 0.116], [4.752, 3.917, 1.669], [10.026, 7.524, 11.747], [7.09, 8.503, 1.894]], "Si": [[9.552, 9.843, 9.898], [11.966, 0.197, 5.627], [11.026, 6.177, 8.962], [6.036, 10.589, 8.176], [11.861, 5.894, 4.348], [4.766, 12.284, 4.516], [12.169, 3.892, 11.543], [8.707, 12.179, 3.724], [4.824, 7.362, 6.865], [12.199, 1.671, 2.349], [6.156, 3.643, 8.128], [10.554, 11.004, 4.621], [7.058, 10.836, 6.149], [0.8, 9.047, 6.98], [5.945, 3.867, 10.441], [4.215, 8.38, 4.935], [7.77, 4.388, 4.524], [8.098, 0.671, 0.346], [4.56, 3.055, 6.549], [5.593, 10.123, 4.506], [10.084, 8.832, 1.887], [10.567, 10.617, 7.994], [1.962, 2.346, 8.7], [10.473, 2.551, 10.775], [11.168, 1.562, 8.863], [9.714, 6.373, 10.884], [8.46, 2.635, 1.434], [0.577, 2.006, 4.517], [11.525, 10.429, 2.637], [10.728, 5.193, 2.427], [0.79, 0.389, 9.224], [4.784, 9.217, 12.358], [4.486, 0.453, 10.692], [2.222, 9.496, 5.233], [11.669, 3.798, 5.337], [2.918, 1.801, 11.919], [4.945, 0.202, 8.393], [1.919, 7.33, 11.859], [3.861, 0.829, 6.451], [10.194, 0.499, 11.774], [3.553, 11.023, 11.702], [1.375, 10.227, 3.178], [5.521, 3.895, 4.645], [0.678, 6.905, 8.015], [4.198, 7.019, 12.122], [8.964, 7.91, 3.687], [7.459, 11.494, 1.872], [4.715, 2.882, 2.71], [7.494, 10.934, 9.928], [8.551, 5.671, 6.275], [1.683, 4.819, 2.098], [9.49, 0.247, 7.916], [9.915, 1.597, 2.908], [1.779, 5.664, 4.236], [4.625, 8.843, 8.67], [2.511, 9.811, 8.528], [6.803, 0.565, 10.888], [3.44, 6.997, 3.335], [4.895, 5.897, 10.245], [10.21, 7.121, 5.453], [6.314, 7.465, 9.38], [0.548, 9.164, 11.343], [0.33, 11.366, 7.463], [6.029, 6.132, 0.921], [1.869, 3.449, 10.694], [7.99, 9.384, 1.105], [6.877, 9.41, 11.496], [6.942, 0.511, 5.08], [1.653, 10.911, 10.402], [10.871, 9.234, 6.162], [8.441, 4.04, 7.922], [9.587, 2.939, 4.774], [0.77, 6.79, 1.338], [1.531, 0.637, 1.078], [7.128, 7.232, 7.203], [12.189, 3.745, 1.433]]}}, "run_times": ["melt and quenches on learned NEPs in LAMMPS, and an anneal on PET-MAD-S 1.6, 6 runs (152 atoms): 6,860 to 9,334 s each on 4 vCPUs (AMD EPYC).", "r²SCAN+rVV10 relaxation in VASP, 6 runs (152 atoms): 348 to 968 s each on 16 vCPUs (AMD EPYC, Intel Xeon).", "r²SCAN response to a field in VASP, 4 runs (152 atoms): 1,072 to 1,375 s each on 16 vCPUs (AMD EPYC).", "r²SCAN+rVV10 force constants in VASP, 4 runs (152 atoms): 398 to 663 s each on 16 vCPUs (AMD EPYC, Intel Xeon).", "r²SCAN+rVV10 elastic constants in VASP, 6 runs (152 atoms): 464 to 1,083 s each on 16 vCPUs (AMD EPYC, Intel Xeon).", "HSE06 levels in VASP, 4 runs (152 atoms): 40 to 1,863 s each on 16 vCPUs (AMD EPYC, Intel Xeon).", "r²SCAN optical spectrum in VASP, 4 runs (152 atoms): 313 to 426 s each on 16 vCPUs (AMD EPYC, Intel Xeon)."]}